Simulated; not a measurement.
{"formula": "Cu6Fe2SnS8", "space_group": "P-4m2", "property": "lattice thermal conductivity", "of": {"temperature_K": 600}, "method": {"name": "the phonons' Boltzmann equation with three-phonon, four-phonon and isotope scattering but none by spins, and wave-like tunnelling between branches, on forces from r²SCAN", "program": "The DFT code, phono3py 4.13 and FourPhonon 1.3, with our own scripts for the force constants", "known_error": "In our tests near 300 K, some in PBEsol, crystals that were too anharmonic for this method or had imaginary modes came out at 0.3 to 4 times the measured value."}, "notes": ["The forces are those of the ferrimagnetic state that was calculated, at 0 K. Heat that the spins carry is left out, and so is their scattering of phonons. That scattering would lower the lattice's part, above all where the spins are disordered. In our test at 300 K, MnF₂, MnO and MnTe, and NiO and Fe₂O₃ with a U, came out at 0.7 to 1.4 times their measured conductivities, but Cr₂O₃ at 3.4 times.", "An element's sites are numbered in the order in which the structure lists them.", "Wavevectors q are in the reciprocal axes of the conventional cell.", "The values leave out spin–orbit coupling.", "The remaining notes are on the crystal's structure and ground state.", "r²SCAN can choose the wrong magnetic order, or give one to a crystal that really has none."], "caution": "Some of these results are doubtful; see the notes after them.", "values": {"conductivity_W_per_m_K": null}, "structure": {"cell": {"a": 7.555, "c": 5.341}, "sites": [["Cu", "2g", 0, 0.5, 0.5035], ["Cu", "4h", 0.2515, 0.2515, 0], ["Fe", "1a", 0, 0, 0], ["Fe", "1d", 0, 0, 0.5], ["Sn", "1c", 0.5, 0.5, 0.5], ["S", "4j", 0.2427, 0, 0.251], ["S", "4k", 0.2358, 0.5, 0.242]], "relaxed_in": "r²SCAN", "starting_structure": "a measured one from the Crystallography Open Database"}, "ground_state": {"method": "r²SCAN", "program": "dft", "energy_above_hull_meV_per_atom": 9, "magnetic_order": "ferrimagnetic"}, "notes_on_the_results": {"notes": ["The conductivity isn't settled, since in displacements as large as thermal motion's at 600 K the cubic forces are 33.7% of the harmonic ones, and we trust force constants of the lattice at rest only up to 30%. The fitted force constants give no imaginary phonon.", "Its phonons' widths are on average 8.9% of their frequencies, where we trust this perturbation theory only up to 8%. Without four-phonon scattering, whose calculated rates are unsure once they are so high, the mean width would be 5.8%. The solution itself came to 1.93 W/(m K), as a mean over directions. That and the figures below may be far off, and count as no values. In our tests, crystals that were too anharmonic mostly came out at 0.4 to 0.9 times their measured conductivities, but CuI at 4 times. The force constants were fitted to the forces in 82 randomly displaced supercells, without the long-range forces of Born charges, for which the crystal's gap in r²SCAN is too narrow.", "By direction, the solution came to 1.93 W/(m K) in the plane of a and b, and 1.94 along c.", "The heat capacity is 2.25 MJ/(m³ K). In displacements as large as classical thermal motion's, the cubic forces are 34% of the harmonic ones. The strongest bonds set that figure, which says little of a loosely held atom. Over all the modes, most of which carry little heat, the phonons' widths are on average 8.9% of their frequencies, and would be 5.8% without four-phonon scattering. Four-phonon collisions make 24% of the scattering of those that carry the heat.", "Half of the heat is carried by phonons below 33 cm⁻¹, and nine tenths below 61, in a spectrum that reaches 373 and whose widest gap runs from 256 to 275. Half is carried by free paths of over 56 nm, in modes that hold 0.28% of the heat capacity. Half is carried by phonons that are faster than 2.3 km/s, and half by those that live longer than 16 ps. These medians follow whichever modes still carry the heat, so more scattering can raise them.", "By frequency, 19% of the heat is carried below 20 cm⁻¹, and from there, in steps of 10 cm⁻¹, the shares are 23, 25, 13, 10, 5 and 1%, with 5% above 80. By branch, counted from the lowest at each wavevector, the first 6 carry 43, 34, 14, 3, 1 and 1%, and the other 45 together 5%.", "These are the 8 modes with the largest shares of the heat on this mesh of 441 wavevectors, each with its number of equivalent wavevectors, its frequency, speed and lifetime, and their joint share: branch 1 at q = (1/7, 0, 0), ×4, 13 cm⁻¹, 2.1 km/s, 160 ps, 8.6%; branch 2 at q = (1/7, 0, 1/9), ×8, 23 cm⁻¹, 2.4 km/s, 44 ps, 6.0%; branch 1 at q = (1/7, 0, 1/9), ×8, 23 cm⁻¹, 2.3 km/s, 45 ps, 5.4%; branch 2 at q = (1/7, 0, 0), ×4, 18 cm⁻¹, 2.8 km/s, 50 ps, 5.1%; branch 2 at q = (1/7, 1/7, 1/9), ×8, 33 cm⁻¹, 2.7 km/s, 24 ps, 3.8%; branch 3 at q = (1/7, 0, 0), ×4, 32 cm⁻¹, 5.0 km/s, 12 ps, 3.7%; branch 1 at q = (1/7, 1/7, 0), ×4, 25 cm⁻¹, 2.6 km/s, 47 ps, 3.6%; branch 1 at q = (1/7, 1/7, 1/9), ×8, 25 cm⁻¹, 2.1 km/s, 37 ps, 3.5%. The modes nearest Γ also stand for the longer waves that the mesh misses, so their shares, and those of the lowest frequencies, depend on the mesh. The four-phonon rates are sampled at random, so the lifetime and share of a mode that is scattered mostly that way can be far off.", "It would be 29% higher without four-phonon scattering, the same with one isotope of each element, and the same by relaxation times, which treat every collision as resisting the flow. Tunnelling between modes gives 12% of it, or 0.23 W/(m K), which is left out of the shares of the heat above. Our own correction for the longest sound waves, which phono3py's mesh samples poorly, gives 18% of the conductivity. In grains of 100 nm, whose walls scatter every phonon, it is 1.27 W/(m K), or 66% as much. Of the heat in those grains, tunnelling aside, half is carried below 40 cm⁻¹ and nine tenths below 70, and the lowest three branches carry 86%. With the bulk crystal's tunnelling, the conductivity within such a grain is 1.26 W/(m K) along a, 1.26 along b and 1.29 along c. Tunnelling isn't calculated again for the mean values without four-phonon scattering, with one isotope of each element and in grains, but is held at 0.23 W/(m K).", "By the fitted force constants, the lowest optical mode at Γ is 57 cm⁻¹, moving the atoms mostly perpendicular to c, with 75% of its kinetic energy on Cu (75% on Cu2) and 25% on S (15% on S1 and 11% on S2); and the lowest mode of the waves that double the cell, at X, is 41 cm⁻¹, moving the atoms mostly perpendicular to c, with 54% of its kinetic energy on Cu (40% on Cu2 and 15% on Cu1), 27% on S (20% on S1) and 18% on Fe.", "At 600 K its phonons are strongly damped. Heat then also shifts their frequencies, which is left out, and can change the value by a third or more.", "A separate calculation of its harmonic spectrum, by frozen waves, found no imaginary mode at its own wavevectors.", "The remaining notes are on the crystal's structure and ground state.", "Calculated moments can open a gap as narrow as this crystal's in one that is really a metal, as r²SCAN's do in TaSe₂, though a real gap may also be wider."]}, "run_times": {"this_property": ["Drawing of randomly displaced supercells: 2 s on 4 vCPUs (AMD EPYC).", "r²SCAN single point, 86 runs (spin-polarised): from 54 s (51 atoms, 18 k-points) to 4.5 min (85 atoms, 24 k-points) on 16 vCPUs (AMD EPYC), summing to 3.2 h.", "phono3py and FourPhonon, phonon Boltzmann transport with three-phonon scattering and randomly sampled four-phonon processes, after a fit of force constants to given forces (17 atoms, 441 three-phonon q-points): 2.7 min on 16 vCPUs (AMD EPYC).", "Together these used 53 vCPU-hours."]}}